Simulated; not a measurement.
{"series": "Pb on Mo's site in different crystals", "what_changes": "the host, in order of its band gap", "about": "These values are gathered from the members' own records, and the series may have further members that aren't given here. A pair of members is compared in the methods that have both. The methods disagree on it if two put it in opposite orders, each by more than any stated margin, and it's otherwise too close to tell if one is within that margin. Signs are counted likewise. A percentage is null where the mean size is within the margin. Agreement between methods doesn't show that they're right.", "quantities": [{"quantity": "the donor level, at which it stops being positive, in eV below the conduction-band bottom", "methods_and_checks": ["Each member is one guest atom in a supercell at one k-point, corrected for the cell's size, and usually by a larger cell in r²SCAN, which in narrow gaps has four. With VASP its structures were searched for in PBEsol and relaxed in r²SCAN, with rVV10 where that is named. The hybrids HSE06 and DD-RSH-CAM, in our DFT code, start mainly from those and from each other's, and r²SCAN's levels are set against HSE06's band edges, so the three aren't independent. Spin–orbit coupling is left out. Where an element has several sites, members may be on different ones. A value that isn't settled is left out, and the members' own records have further doubts. On 104 measured levels r²SCAN was 14% of the gap off on average, which passed our mark. It missed on 3d metals on a site and in Ge. On 105 measured levels HSE06 was 13% of the gap off on average, which passed our mark. It missed on 3d metals on a site, on interstitials and in Ge. On 98 measured levels DD-RSH-CAM was 16% of the gap off on average, which passed our mark. It missed on 3d metals on a site, on interstitials, in Ge, on single acceptors, on interstitial hydrogen and on 3d metals. The tests of the method as it's run here weren't blind: the calculation, and our rules for which values count, were refined after results on those cases had been seen, though nothing was fitted to them. In earlier blind tests against measurement, all three passed our mark on hydrogen and missed it on single donors, and r²SCAN passed it on 3d metals and missed it on single acceptors. A level in the gap is never negative, so the tally of signs says nothing here."], "members": [{"member": "MoTe2 (P6_3/mmc)", "note": "It isn't settled in DD-RSH-CAM. At a charge of +2 the larger supercell gave no usable energy for its lowest state.", "r²SCAN+rVV10": 0.87, "HSE06": 1.01}, {"member": "MoSe2 (P6_3/mmc)", "r²SCAN+rVV10": 1.23, "HSE06": 1.34, "DD-RSH-CAM": 1.3}, {"member": "MoS2 (P6_3/mmc)", "note": "None was found in HSE06 and DD-RSH-CAM.", "r²SCAN+rVV10": 1.48}, {"member": "MoS2 (R3m)", "note": "None was found in each method."}, {"member": "MoO3 (Pnma)", "note": "It is (+2/0) in r²SCAN+rVV10 and HSE06. In HSE06 and DD-RSH-CAM a state came from a start with a further trapped hole, which r²SCAN+rVV10 wasn't given.", "r²SCAN+rVV10": 2.48, "HSE06": 2.43, "DD-RSH-CAM": 2.72}], "agreement": {"margin": 0.05, "all methods": {"on_each_member's_sign": {"agree": 3, "disagree": 0}, "on_each_pair's_order": {"agree": 3, "disagree": 0}}, "HSE06 against r²SCAN+rVV10": {"on_each_member's_sign": {"agree": 3, "disagree": 0}, "on_each_pair's_order": {"agree": 3, "disagree": 0}, "mean_difference": 0.0667, "mean_absolute_difference_as_percent_of_the_mean_size": 6.6, "mean_absolute_difference_in_changes_between_members_as_percent_of_their_mean_size": 11.8}, "DD-RSH-CAM against r²SCAN+rVV10": {"on_each_member's_sign": {"agree": 2, "disagree": 0}, "on_each_pair's_order": {"agree": 1, "disagree": 0}, "mean_difference": 0.155, "mean_absolute_difference_as_percent_of_the_mean_size": 8.4, "mean_absolute_difference_in_changes_between_members_as_percent_of_their_mean_size": 13.6}}}, {"quantity": "the acceptor level, at which it turns negative, in eV above the valence-band top", "methods_and_checks": ["Each member is one guest atom in a supercell at one k-point, corrected for the cell's size, and usually by a larger cell in r²SCAN, which in narrow gaps has four. With VASP its structures were searched for in PBEsol and relaxed in r²SCAN, with rVV10 where that is named. The hybrids HSE06 and DD-RSH-CAM, in our DFT code, start mainly from those and from each other's, and r²SCAN's levels are set against HSE06's band edges, so the three aren't independent. Spin–orbit coupling is left out. Where an element has several sites, members may be on different ones. A value that isn't settled is left out, and the members' own records have further doubts. On 104 measured levels r²SCAN was 14% of the gap off on average, which passed our mark. It missed on 3d metals on a site and in Ge. On 105 measured levels HSE06 was 13% of the gap off on average, which passed our mark. It missed on 3d metals on a site, on interstitials and in Ge. On 98 measured levels DD-RSH-CAM was 16% of the gap off on average, which passed our mark. It missed on 3d metals on a site, on interstitials, in Ge, on single acceptors, on interstitial hydrogen and on 3d metals. The tests of the method as it's run here weren't blind: the calculation, and our rules for which values count, were refined after results on those cases had been seen, though nothing was fitted to them. In earlier blind tests against measurement, all three passed our mark on hydrogen and missed it on single donors, and r²SCAN passed it on 3d metals and missed it on single acceptors. A level in the gap is never negative, so the tally of signs says nothing here."], "members": [{"member": "MoTe2 (P6_3/mmc)", "note": "It isn't settled in DD-RSH-CAM. At a charge of +2 the larger supercell gave no usable energy for its lowest state.", "r²SCAN+rVV10": 0.55, "HSE06": 0.39}, {"member": "MoSe2 (P6_3/mmc)", "r²SCAN+rVV10": 0.52, "HSE06": 0.45, "DD-RSH-CAM": 0.44}, {"member": "MoS2 (P6_3/mmc)", "r²SCAN+rVV10": 0.41, "HSE06": 0.28, "DD-RSH-CAM": 0.3}, {"member": "MoS2 (R3m)", "r²SCAN+rVV10": 0.35, "HSE06": 0.21, "DD-RSH-CAM": 0.23}, {"member": "MoO3 (Pnma)", "note": "In HSE06 and DD-RSH-CAM a state came from a start with a further trapped hole, which r²SCAN+rVV10 wasn't given.", "r²SCAN+rVV10": 2.21, "HSE06": 2.4, "DD-RSH-CAM": 3.32}], "agreement": {"margin": 0.05, "all methods": {"on_each_member's_sign": {"agree": 5, "disagree": 0}, "on_each_pair's_order": {"agree": 9, "disagree": 0, "too_close_to_tell": 1}}, "HSE06 against r²SCAN+rVV10": {"on_each_member's_sign": {"agree": 5, "disagree": 0}, "on_each_pair's_order": {"agree": 9, "disagree": 0, "too_close_to_tell": 1}, "mean_difference": -0.062, "mean_absolute_difference_as_percent_of_the_mean_size": 17.1, "mean_absolute_difference_in_changes_between_members_as_percent_of_their_mean_size": 19.9}, "DD-RSH-CAM against r²SCAN+rVV10": {"on_each_member's_sign": {"agree": 4, "disagree": 0}, "on_each_pair's_order": {"agree": 6, "disagree": 0}, "mean_difference": 0.2, "mean_absolute_difference_as_percent_of_the_mean_size": 40.7, "mean_absolute_difference_in_changes_between_members_as_percent_of_their_mean_size": 65.4}}}, {"quantity": "formation energy from the elements at 0 K, with the Fermi level in mid-gap, in eV", "methods_and_checks": ["The guest comes from its element at 0 K, and any atom that it replaces returns to its own, so no compound limits their chemical potentials. The Fermi level is in the middle of HSE06's gap, and each method has its own lowest charge there. The elements have r²SCAN's structures and magnetic orders in each method, but for weak moments and moves worth under 0.05 eV, and any change that r²SCAN found in a larger supercell is added in each. Unless it's noted otherwise, the r²SCAN and rev-vdW-DF2 values are VASP's, shifted by our DFT code's difference from it on single points in r²SCAN. The HSE06 value comes from the same code and supercells as its levels, with no dispersion forces. The rev-vdW-DF2 value comes from single points in VASP on r²SCAN's structures and spins, at each charge within 0.5 eV of the lowest in r²SCAN. HSE06's and rev-vdW-DF2's formation energies haven't been checked against measurements."], "members": [{"member": "MoTe2 (P6_3/mmc)", "note": "HSE06's value rests on elemental Mo, and a hybrid is poorly suited to a metal with partly filled d bands. At a charge of +2 the larger supercell gave no usable energy for its lowest state.", "r²SCAN+rVV10": 3.51, "HSE06": 3.48, "rev-vdW-DF2": 3.34}, {"member": "MoSe2 (P6_3/mmc)", "note": "HSE06's value rests on elemental Mo, and a hybrid is poorly suited to a metal with partly filled d bands.", "r²SCAN+rVV10": 5.12, "HSE06": 5.31, "rev-vdW-DF2": 5.01}, {"member": "MoS2 (P6_3/mmc)", "note": "The charge in mid-gap is −1 in r²SCAN+rVV10, −2 in HSE06, −2 in rev-vdW-DF2. HSE06's value rests on elemental Mo, and a hybrid is poorly suited to a metal with partly filled d bands.", "r²SCAN+rVV10": 6.41, "HSE06": 6.62, "rev-vdW-DF2": 6.22}, {"member": "MoS2 (R3m)", "note": "The charge in mid-gap is −1 in r²SCAN+rVV10, −2 in HSE06, −2 in rev-vdW-DF2. HSE06's value rests on elemental Mo, and a hybrid is poorly suited to a metal with partly filled d bands.", "r²SCAN+rVV10": 6.49, "HSE06": 6.62, "rev-vdW-DF2": 6.31}, {"member": "MoO3 (Pnma)", "note": "The shift of VASP's values is 0.23 eV downwards. In HSE06 and DD-RSH-CAM a state came from a start with a further trapped hole, which r²SCAN+rVV10 wasn't given.", "r²SCAN+rVV10": 6.44, "rev-vdW-DF2": 6.38}], "agreement": {"margin": 0.1, "all methods": {"on_each_member's_sign": {"agree": 5, "disagree": 0}, "on_each_pair's_order": {"agree": 7, "disagree": 0, "too_close_to_tell": 3}}, "rev-vdW-DF2 against r²SCAN+rVV10": {"on_each_member's_sign": {"agree": 5, "disagree": 0}, "on_each_pair's_order": {"agree": 7, "disagree": 0, "too_close_to_tell": 3}, "mean_difference": -0.142, "mean_absolute_difference_as_percent_of_the_mean_size": 2.5, "mean_absolute_difference_in_changes_between_members_as_percent_of_their_mean_size": 4.5}, "HSE06 against r²SCAN+rVV10": {"on_each_member's_sign": {"agree": 4, "disagree": 0}, "on_each_pair's_order": {"agree": 5, "disagree": 0, "too_close_to_tell": 1}, "mean_difference": 0.125, "mean_absolute_difference_as_percent_of_the_mean_size": 2.6, "mean_absolute_difference_in_changes_between_members_as_percent_of_their_mean_size": 7.6}}}]}